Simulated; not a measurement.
{"formula": "Mg2Ir2Zn3", "space_group": "C2/m", "property": "plasma frequency and Fermi velocity", "method": {"name": "r²SCAN", "program": "The DFT code and BoltzTraP2 26.3.1", "known_error": "In our tests on 28 metals, its plasma frequencies missed the measured ones by 13% in the median and were mostly too high, most of all in the magnets Fe and FeSn, at 1.7 and 2.6 times the measured."}, "notes": ["BoltzTraP2 interpolated the bands from 550 irreducible k-points. The sums over the Fermi surface are at 300 K, without spin–orbit coupling. The plasma frequency is Drude's, unscreened. All electrons are taken to have one mean free path λ, which isn't calculated. Correlations that make electrons heavier are left out."], "structure": {"cell": {"a": 9.598, "b": 3.165, "c": 6.798, "beta": 96.54}, "sites": [["Mg", "4i", 0.1279, 0, 0.4258], ["Ir", "4i", 0.4119, 0, 0.2591], ["Zn", "2a", 0, 0, 0], ["Zn", "4i", 0.2928, 0, 0.8691]], "relaxed_in": "r²SCAN", "starting_structure": "a calculated one from the Alexandria database"}, "values": {"plasma_frequency_eV": 4.29, "rms_fermi_velocity_1e5_m_per_s": 6.65, "resistivity_times_mean_free_path_1e-16_ohm_m2": 18.5, "lowest_plasma_frequency_eV": 3.88, "highest_plasma_frequency_eV": 4.89, "resistivity_times_mean_free_path_along_best_axis_1e-16_ohm_m2": 14.3, "resistivity_times_mean_free_path_along_worst_axis_1e-16_ohm_m2": 21.9}, "ground_state": {"method": "r²SCAN", "program": "dft", "energy_above_hull_meV_per_atom": 53, "magnetic_order": "none"}, "notes_on_the_results": {"notes": ["The plasma frequency is 4.89 eV at 3° from the normal to the bc plane, 4.04 at 3° from c and 3.88 along b, with a root mean square of 4.29. On their own k-mesh, these sums have 0.23 states per eV and atom at the Fermi level.", "The resistivity times λ is 14.3 × 10⁻¹⁶ Ω m² at 2° from the normal to the bc plane, 21.3 along b and 21.9 at 2° from c, with a harmonic mean of 18.5."]}, "run_times": {"this_property": ["r²SCAN single point with band energies, 3 runs (7 atoms, 480 k-points): from 7 s (bands at 208 k-points) to 8 s (bands at 550 k-points) on 16 vCPUs (AMD EPYC), summing to 22 s.", "BoltzTraP2, band interpolation and Boltzmann transport, 2 runs (7 atoms, 3 bands): 4 s (208 irreducible k-points) and 6 s (550 irreducible k-points) on 4 vCPUs (AMD EPYC).", "Together these used 6.5 vCPU-minutes."]}}